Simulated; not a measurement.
{"formula": "NbPd2Ag", "space_group": "P4/mmm", "property": "electric field gradients and quadrupole couplings", "method": {"name": "r²SCAN", "program": "our DFT code", "known_error": "In our tests on 74 crystals, 83 quadrupole couplings of various elements lay typically 10% from the measured ones, and within 25% four times in five, though small ones can be far off."}, "notes": ["The gradients are for atoms at rest. Vzz is the tensor's principal value of largest size. A coupling is the size of eQVzz/h, for the isotope's tabulated quadrupole moment Q (Stone, IAEA, INDC(NDS)-0833, 2021).", "The gradient at Pd is what is left of large parts that cancel. In our repeats of gradients over 0.3 × 10²¹ V/m² that passed our other checks, our DFT code's and VASP's sizes differed by over a quarter at 3 of 36 sites of Pd and 12 of 55 of Pt."], "caution": "Some of these results are doubtful; see the notes after them.", "structure": {"cell": {"a": 2.86, "c": 7.898}, "sites": [["Nb", "1a", 0, 0, 0], ["Pd", "2h", 0.5, 0.5, 0.2421], ["Ag", "1b", 0, 0, 0.5]], "relaxed_in": "r²SCAN", "starting_structure": "a calculated one from the Alexandria database"}, "values": {"sites": {"Nb": {"Vzz_1e21_V_per_m2": 0.19, "asymmetry": 0.0, "Vzz_axis": "along c", "isotope": "93Nb", "quadrupole_coupling_size_MHz": 1.45, "highest_NQR_line_MHz": 0.242}, "Pd": {"Vzz_1e21_V_per_m2": 0.96, "asymmetry": 0.0, "isotope": "105Pd", "quadrupole_coupling_size_MHz": 15.3, "highest_NQR_line_MHz": 4.6}, "Ag": {"Vzz_1e21_V_per_m2": 0.66, "asymmetry": 0.0}}}, "ground_state": {"method": "r²SCAN", "program": "our DFT code", "energy_above_hull_meV_per_atom": 86, "magnetic_order": "none"}, "notes_on_the_results": {"notes": ["At Nb, a coarser mesh of k-points changes the gradient by 8%.", "By Löwdin's projections, Nb's d orbitals hold 4.20 electrons, and dxy + dx²−y² − (dxz + dyz)/2 − dz² is +0.31, with z along the axis of Vzz. These counts move charge from anions to cations, so they compare only between sites with like neighbours, and to about 0.03 electron. A positive imbalance makes Vzz more positive, but uneven p orbitals, which aren't counted, often outweigh it.", "At Pd and Ag, a coarser mesh of k-points may change the gradient by up to a quarter, or by 0.04 × 10²¹ V/m² where it is small."]}, "run_times": {"this_property": ["Our DFT code, r²SCAN single point with electric field gradients (4 atoms, 15,680 k-points): 18 s on 16 vCPUs (AMD EPYC).", "Our DFT code, r²SCAN single point with electric field gradients (4 atoms, 6,174 k-points): 25 s on 4 vCPUs (AMD EPYC).", "Our DFT code, r²SCAN single point (4 atoms, 3,240 k-points): 19 s on 4 vCPUs (AMD EPYC).", "Together these used 7.7 vCPU-minutes."]}}